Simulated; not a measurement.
{"series": "on Si(100)-(2×1), with one OH and one H on each dimer, and every OH on the same side of the row: ZrCp(NMe₂)₃ loses one NMe₂ after another, the first as it arrives from the gas", "what_changes": "the number of ligands already lost", "about": "These values are gathered from the members' own records, and the series may have further members that aren't given here. A pair of members is compared in the methods that have both. The methods disagree on it if two put it in opposite orders, each by more than any stated margin, and it's otherwise too close to tell if one is within that margin. Signs are counted likewise. A percentage is null where the mean size is within the margin. Agreement between methods doesn't show that they're right.", "quantities": [{"quantity": "the barrier from the lowest earlier minimum on the surface to the saddle, in eV", "methods_and_checks": ["Plane-wave PAW DFT on slabs in VASP 6.6.1, with no zero-point terms. A learned potential proposed the structures, r²SCAN+rVV10 converged them, and any other method is a single point on those. This sort of step missed our check against measurements. Against 4 measured apparent activation energies, of silanes with silica's OH and of water with Al–CH₃, with zero-point terms added, r²SCAN+rVV10 was off by 0.27 eV on average (31% of their mean size), and too low in 2. On the same structures the error was 0.26 eV (30%) in HSE06-D3(BJ), 0.28 eV (33%) in rev-vdW-DF2, 0.48 eV (56%) in RPBE. Of 5 differences over 0.3 eV between those cases, r²SCAN+rVV10 had the right sign in 3, and was off by 0.45 eV (55%) on average. One reference was measured in supercritical CO₂, and one is our slope through two measured rates. No barrier of a metal precursor, or on a nitride, was checked. As a rough test of energies, one molecule's ligand exchanges in r²SCAN+rVV10 released this share of a whole cycle's measured heat, which includes the film's condensation: 72% for Al₂O₃. These checks, and any counts of repeated searches, are from calculations in our DFT code, another code. On our DFT code's structures for 81 cases, VASP's barriers and energies differed from that code's by a mean 0.016 eV in r²SCAN+rVV10 (1.4% of their mean size), by 0.009 eV or less in HSE06-D3(BJ) and RPBE (under 1%), and by 0.031 eV in rev-vdW-DF2 (3%). In the 38 quickest of 64 cases that were repeated whole, r²SCAN+rVV10's values differed by a median 0.013 eV (1%). But three of those searches ended with another path or site, and had values up to fourfold, or 1.5 eV, apart. RPBE has no dispersion term, so can put a state that dispersion binds, as it does a large adsorbed molecule, far too high. The methods' agreement is therefore also counted without it. A value “on a cluster” is a hybrid's on the slab, corrected to the named method on a cluster that is cut from it, and so isn't independent of that hybrid's."], "members": [{"member": "0", "note": "Its own record lists a doubt. Its saddle is very loose, or another motion's.", "r²SCAN+rVV10": 0.05, "HSE06-D3(BJ)": 0.05, "rev-vdW-DF2": 0.08, "RPBE": 0.25, "ωB97M-V on a cluster": 0.04}, {"member": "1", "note": "Its own record lists a doubt. Its step draws two distant sites together, and its energies may be far lower at a closer pair.", "r²SCAN+rVV10": 0.31, "HSE06-D3(BJ)": 0.33, "rev-vdW-DF2": 0.29, "RPBE": 0.32, "ωB97M-V on a cluster": 0.33}], "agreement": {"margin": 0.03, "all methods but RPBE and ωB97M-V on a cluster": {"on_each_member's_sign": {"agree": 2, "disagree": 0}, "on_each_pair's_order": {"agree": 1, "disagree": 0}}, "all methods": {"on_each_member's_sign": {"agree": 2, "disagree": 0}, "on_each_pair's_order": {"agree": 1, "disagree": 0}}, "HSE06-D3(BJ) against r²SCAN+rVV10": {"on_each_member's_sign": {"agree": 2, "disagree": 0}, "on_each_pair's_order": {"agree": 1, "disagree": 0}, "mean_difference": 0.01, "mean_absolute_difference_as_percent_of_the_mean_size": 5.6, "mean_absolute_difference_in_changes_between_members_as_percent_of_their_mean_size": 7.7}, "rev-vdW-DF2 against r²SCAN+rVV10": {"on_each_member's_sign": {"agree": 2, "disagree": 0}, "on_each_pair's_order": {"agree": 1, "disagree": 0}, "mean_difference": 0.005, "mean_absolute_difference_as_percent_of_the_mean_size": 13.9, "mean_absolute_difference_in_changes_between_members_as_percent_of_their_mean_size": 19.2}, "RPBE against r²SCAN+rVV10": {"on_each_member's_sign": {"agree": 2, "disagree": 0}, "on_each_pair's_order": {"agree": 1, "disagree": 0}, "mean_difference": 0.105, "mean_absolute_difference_as_percent_of_the_mean_size": 58.3, "mean_absolute_difference_in_changes_between_members_as_percent_of_their_mean_size": 73.1}, "ωB97M-V on a cluster against r²SCAN+rVV10": {"on_each_member's_sign": {"agree": 2, "disagree": 0}, "on_each_pair's_order": {"agree": 1, "disagree": 0}, "mean_difference": 0.005, "mean_absolute_difference_as_percent_of_the_mean_size": 8.3, "mean_absolute_difference_in_changes_between_members_as_percent_of_their_mean_size": 11.5}}}, {"quantity": "the largest rise on the whole way from the reactants to the products, any desorption included, in eV", "methods_and_checks": ["Plane-wave PAW DFT on slabs in VASP 6.6.1, with no zero-point terms. A learned potential proposed the structures, r²SCAN+rVV10 converged them, and any other method is a single point on those. This sort of step missed our check against measurements. Against 4 measured apparent activation energies, of silanes with silica's OH and of water with Al–CH₃, with zero-point terms added, r²SCAN+rVV10 was off by 0.27 eV on average (31% of their mean size), and too low in 2. On the same structures the error was 0.26 eV (30%) in HSE06-D3(BJ), 0.28 eV (33%) in rev-vdW-DF2, 0.48 eV (56%) in RPBE. Of 5 differences over 0.3 eV between those cases, r²SCAN+rVV10 had the right sign in 3, and was off by 0.45 eV (55%) on average. One reference was measured in supercritical CO₂, and one is our slope through two measured rates. No barrier of a metal precursor, or on a nitride, was checked. As a rough test of energies, one molecule's ligand exchanges in r²SCAN+rVV10 released this share of a whole cycle's measured heat, which includes the film's condensation: 72% for Al₂O₃. These checks, and any counts of repeated searches, are from calculations in our DFT code, another code. On our DFT code's structures for 81 cases, VASP's barriers and energies differed from that code's by a mean 0.016 eV in r²SCAN+rVV10 (1.4% of their mean size), by 0.009 eV or less in HSE06-D3(BJ) and RPBE (under 1%), and by 0.031 eV in rev-vdW-DF2 (3%). In the 38 quickest of 64 cases that were repeated whole, r²SCAN+rVV10's values differed by a median 0.013 eV (1%). But three of those searches ended with another path or site, and had values up to fourfold, or 1.5 eV, apart. RPBE has no dispersion term, so can put a state that dispersion binds, as it does a large adsorbed molecule, far too high. The methods' agreement is therefore also counted without it. A value “on a cluster” is a hybrid's on the slab, corrected to the named method on a cluster that is cut from it, and so isn't independent of that hybrid's."], "members": [{"member": "0", "note": "Its own record lists a doubt.", "r²SCAN+rVV10": 0.31, "HSE06-D3(BJ)": 0.15, "rev-vdW-DF2": 0.23, "RPBE": 0.59, "ωB97M-V on a cluster": 0.25}, {"member": "1", "note": "Its own record lists a doubt. Its step draws two distant sites together, and its energies may be far lower at a closer pair.", "r²SCAN+rVV10": 0.63, "HSE06-D3(BJ)": 0.53, "rev-vdW-DF2": 0.56, "RPBE": 0.32, "ωB97M-V on a cluster": 0.62}], "agreement": {"margin": 0.03, "all methods but RPBE and ωB97M-V on a cluster": {"on_each_member's_sign": {"agree": 2, "disagree": 0}, "on_each_pair's_order": {"agree": 1, "disagree": 0}}, "all methods": {"on_each_member's_sign": {"agree": 2, "disagree": 0}, "on_each_pair's_order": {"agree": 0, "disagree": 1}}, "HSE06-D3(BJ) against r²SCAN+rVV10": {"on_each_member's_sign": {"agree": 2, "disagree": 0}, "on_each_pair's_order": {"agree": 1, "disagree": 0}, "mean_difference": -0.13, "mean_absolute_difference_as_percent_of_the_mean_size": 27.7, "mean_absolute_difference_in_changes_between_members_as_percent_of_their_mean_size": 18.8}, "rev-vdW-DF2 against r²SCAN+rVV10": {"on_each_member's_sign": {"agree": 2, "disagree": 0}, "on_each_pair's_order": {"agree": 1, "disagree": 0}, "mean_difference": -0.075, "mean_absolute_difference_as_percent_of_the_mean_size": 16.0, "mean_absolute_difference_in_changes_between_members_as_percent_of_their_mean_size": 3.1}, "RPBE against r²SCAN+rVV10": {"on_each_member's_sign": {"agree": 2, "disagree": 0}, "on_each_pair's_order": {"agree": 0, "disagree": 1}, "mean_difference": -0.015, "mean_absolute_difference_as_percent_of_the_mean_size": 62.8, "mean_absolute_difference_in_changes_between_members_as_percent_of_their_mean_size": 184.4}, "ωB97M-V on a cluster against r²SCAN+rVV10": {"on_each_member's_sign": {"agree": 2, "disagree": 0}, "on_each_pair's_order": {"agree": 1, "disagree": 0}, "mean_difference": -0.035, "mean_absolute_difference_as_percent_of_the_mean_size": 7.4, "mean_absolute_difference_in_changes_between_members_as_percent_of_their_mean_size": 15.6}}}, {"quantity": "the reaction energy, in eV", "methods_and_checks": ["Plane-wave PAW DFT on slabs in VASP 6.6.1, with no zero-point terms. A learned potential proposed the structures, r²SCAN+rVV10 converged them, and any other method is a single point on those. This sort of step missed our check against measurements. Against 4 measured apparent activation energies, of silanes with silica's OH and of water with Al–CH₃, with zero-point terms added, r²SCAN+rVV10 was off by 0.27 eV on average (31% of their mean size), and too low in 2. On the same structures the error was 0.26 eV (30%) in HSE06-D3(BJ), 0.28 eV (33%) in rev-vdW-DF2, 0.48 eV (56%) in RPBE. Of 5 differences over 0.3 eV between those cases, r²SCAN+rVV10 had the right sign in 3, and was off by 0.45 eV (55%) on average. One reference was measured in supercritical CO₂, and one is our slope through two measured rates. No barrier of a metal precursor, or on a nitride, was checked. As a rough test of energies, one molecule's ligand exchanges in r²SCAN+rVV10 released this share of a whole cycle's measured heat, which includes the film's condensation: 72% for Al₂O₃. These checks, and any counts of repeated searches, are from calculations in our DFT code, another code. On our DFT code's structures for 81 cases, VASP's barriers and energies differed from that code's by a mean 0.016 eV in r²SCAN+rVV10 (1.4% of their mean size), by 0.009 eV or less in HSE06-D3(BJ) and RPBE (under 1%), and by 0.031 eV in rev-vdW-DF2 (3%). In the 38 quickest of 64 cases that were repeated whole, r²SCAN+rVV10's values differed by a median 0.013 eV (1%). But three of those searches ended with another path or site, and had values up to fourfold, or 1.5 eV, apart. RPBE has no dispersion term, so can put a state that dispersion binds, as it does a large adsorbed molecule, far too high. The methods' agreement is therefore also counted without it. A value “on a cluster” is a hybrid's on the slab, corrected to the named method on a cluster that is cut from it, and so isn't independent of that hybrid's."], "members": [{"member": "0", "note": "Its own record lists a doubt.", "r²SCAN+rVV10": -1.79, "HSE06-D3(BJ)": -1.92, "rev-vdW-DF2": -1.72, "RPBE": -0.88}, {"member": "1", "note": "Its own record lists a doubt. Its step draws two distant sites together, and its energies may be far lower at a closer pair.", "r²SCAN+rVV10": 0.02, "HSE06-D3(BJ)": 0.01, "rev-vdW-DF2": 0.04, "RPBE": -0.57, "ωB97M-V on a cluster": -0.05}], "agreement": {"margin": 0.03, "all methods but RPBE and ωB97M-V on a cluster": {"on_each_member's_sign": {"agree": 1, "disagree": 0, "too_close_to_tell": 1}, "on_each_pair's_order": {"agree": 1, "disagree": 0}}, "all methods": {"on_each_member's_sign": {"agree": 1, "disagree": 1}, "on_each_pair's_order": {"agree": 1, "disagree": 0}}, "HSE06-D3(BJ) against r²SCAN+rVV10": {"on_each_member's_sign": {"agree": 1, "disagree": 0, "too_close_to_tell": 1}, "on_each_pair's_order": {"agree": 1, "disagree": 0}, "mean_difference": -0.07, "mean_absolute_difference_as_percent_of_the_mean_size": 7.7, "mean_absolute_difference_in_changes_between_members_as_percent_of_their_mean_size": 6.6}, "rev-vdW-DF2 against r²SCAN+rVV10": {"on_each_member's_sign": {"agree": 1, "disagree": 0, "too_close_to_tell": 1}, "on_each_pair's_order": {"agree": 1, "disagree": 0}, "mean_difference": 0.045, "mean_absolute_difference_as_percent_of_the_mean_size": 5.0, "mean_absolute_difference_in_changes_between_members_as_percent_of_their_mean_size": 2.8}, "RPBE against r²SCAN+rVV10": {"on_each_member's_sign": {"agree": 1, "disagree": 0, "too_close_to_tell": 1}, "on_each_pair's_order": {"agree": 1, "disagree": 0}, "mean_difference": 0.16, "mean_absolute_difference_as_percent_of_the_mean_size": 82.9, "mean_absolute_difference_in_changes_between_members_as_percent_of_their_mean_size": 82.9}}}]}